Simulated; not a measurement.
{"formula": "K6Pd3Br4Cl8", "space_group": "Amm2", "property": "orbital make-up of the electronic states", "method": {"name": "r²SCAN+rVV10, with Löwdin's projections of the states", "program": "our DFT code", "known_error": "In our tests on 61 crystals, our DFT code and VASP agreed within 0.05 eV on a centre and 1 point on a share nine times in ten, but another choice of orbitals often changes a share by 10 to 60% of itself, and typically moves a centre by 0.1 eV, or by 0.3 for an early metal's d and 0.7 for a metal's p."}, "notes": ["Our DFT code projects the states on free atoms' orbitals, made orthogonal by Löwdin's method, and our own script averages over energy, so counts and shares are approximate.", "A shell's centre is the mean energy of the middle 80% of its filled states, over all its element's atoms, and its marks are the means around their 10% and 90% points. Its count includes its share of the bonds, so a formally empty shell has one too.", "Energies are from the valence-band top, and states are counted down to −12 eV, or −17 for K 3p, Br 4p and Cl 3p. A shell may have gaps between its marks, so its centre is a mean and needn't be a level. Weight in a distant band can pull a mark far out, and the centre too.", "The shares of the highest filled and the lowest empty state are means over any states that are degenerate with them. Those within 0.3 eV can differ, since a flatter band nearby can outweigh that state.", "The rest of the states lies in shells that aren't named, such as most elements' outer s, or in no orbital, as between the atoms. Most metals' empty p shells aren't projected on, so their neighbours' counts and shares take in part of that weight.", "These states are calculated without spin–orbit coupling, which would split Br 4p.", "The remaining notes are on the crystal's structure and ground state.", "In our tests on compounds of Rh, Ir, Pd, Pt or Au with oxygen or a halogen, the gap in r²SCAN+rVV10 was typically 30 to 50% narrower than HSE06's, which may itself be too wide."], "values": {"filled_shells": {"K 3p": {"electrons_per_atom": 6.0, "centre_eV": -12.3, "lower_mark_eV": -12.4, "upper_mark_eV": -12.2}, "Pd 4d": {"electrons_per_atom": 8.8, "centre_eV": -1.68, "lower_mark_eV": -4.2, "upper_mark_eV": -0.3}, "Br 4p": {"electrons_per_atom": 5.5, "centre_eV": -1.9, "lower_mark_eV": -3.7, "upper_mark_eV": -0.5}, "Cl 3p": {"electrons_per_atom": 5.6, "centre_eV": -2.58, "lower_mark_eV": -4.3, "upper_mark_eV": -0.9}}, "shares_within_0.3_eV_of_the_valence_band_top_percent": {"Pd 4d": 58, "Br 4p": 30, "Cl 3p": 9, "the rest": 3}, "shares_within_0.3_eV_of_the_conduction_band_bottom_percent": {"Pd 4d": 46, "Cl 3p": 30, "Br 4p": 18, "the rest": 7}, "shares_of_the_highest_filled_state_percent": {"Br 4p": 58, "Pd 4d": 42, "the rest": 1}, "shares_of_the_lowest_empty_state_percent": {"Pd 4d": 47, "Cl 3p": 28, "Br 4p": 17, "the rest": 8}}, "structure": {"cell": {"a": 4.079, "b": 31.262, "c": 9.664}, "sites": [["K", "4d", 0, 0.084, 0.001], ["K", "4d", 0, 0.0862, 0.5], ["K", "4d", 0, 0.2452, 0.4931], ["Pd", "2b", 0.5, 0, 0.2514], ["Pd", "4e", 0.5, 0.1675, 0.7482], ["Br", "2b", 0.5, 0, -0.003], ["Br", "2b", 0.5, 0, 0.5051], ["Br", "4e", 0.5, 0.1686, 1.0006], ["Cl", "4e", 0.5, 0.0742, 0.2512], ["Cl", "4e", 0.5, 0.0935, 0.7508], ["Cl", "4e", 0.5, 0.1663, 0.5065], ["Cl", "4e", 0.5, 0.2415, 0.745]], "relaxed_in": "r²SCAN+rVV10", "starting_structure": "a calculated one from the Materials Project"}, "ground_state": {"method": "r²SCAN+rVV10", "program": "our DFT code", "energy_above_hull_meV_per_atom": 1, "magnetic_order": "none"}, "notes_on_the_results": {"notes": ["The highest energy at which K 3p holds most of the states is −12.14 eV, and the next band begins 7.40 eV above that."]}, "run_times": {"this_property": ["Our DFT code, r²SCAN+rVV10 single point with density of states (21 atoms, 54 k-points, 504-point k-mesh for the density of states): 2.9 min on 16 vCPUs (Intel Xeon)."]}}